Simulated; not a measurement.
{"material": "amorphous C₃₁N₂₇Si₂₃H₁₉ at 2.807 g/cm³", "family": "covalent amorphous films", "design": {"base": "Si", "second": "N", "second_percent": 27, "third": "H", "third_percent": 19, "fourth": "C", "fourth_percent": 31, "packing": 98}, "nominal_atomic_percent": {"C": 31.0, "H": 19.0, "N": 27.0, "Si": 23.0}, "method": "Learned potentials (NEPs) cooled 6 melts of about 116 atoms (starting temperature 4000 K) at 8.8 to 35 K/ps, at the design's density. Of several coolings of each, the amorphous one of lowest energy was annealed by the learned potential PET-MAD. The amorphous ones were 6 from NEP89. r²SCAN+rVV10 then relaxed each glass's atoms at 0 K. Springs hindered gas molecules from forming while it was hot, and where there is Si they also hinder any O from bonding to C or H. The density is an input. So fast a quench leaves far more dangling bonds than a real film has, and the composition may really crystallise or unmix. VASP then calculated the cells in r²SCAN+rVV10 at one k-point, without spin. A cell counts as relaxed if no force is over 0.15 eV/Å. A learned potential proposes how the ions follow a strain or a field, and directions in which it slides are pinned. That can leave one cell's modulus a fifth too high. The moduli are Voigt's averages, an upper bound. Neighbours are counted within 0.4 Å of the sum of their covalent radii but not across four-membered rings, and their means are over the atoms other than hydrogen. The mean bond length averages each kind of bond's median, and leaves out bonds to hydrogen. The formation energy is from the elements' crystals and molecules, whose runs had their own cutoff and k-meshes, with no correction. The electrons' responses are plain r²SCAN's. The spectrum is of independent electrons on a finer mesh, with the empty bands raised by HSE06's shift. The index is at 633 nm, from ε∞ in a finite field, with that spectrum's dispersion. A defect's absorption can pull a cell's index below √ε∞.", "check_against_measurements": {"summary": "Against measurements on deposited films, at their measured densities, this method's mean error, and its root-mean-square error in a change, were: Young's modulus 15% high and 31% (9 cases, and 4 with no value); index 31% high and 76% (10 cases, and 7 with no value); dielectric constant κ 4% low and 23% (13 cases, and 1 with no value). Over amorphous materials of all sorts, they were 1% high and 2% for 50 bond lengths, and 1% high and 13% for 53 coordination numbers. The index did no better than predicting no change. No formation energy or thermal conductivity was compared.", "properties": {"Young's modulus": {"bar": "missed, with an error in a change of 31%, against a bar of 22% and 143% for predicting no change", "least_change_taken_as_resolved": "37%"}, "dielectric constant κ": {"bar": "missed, with an error in a change of 23%, against a bar of 15% and 40% for predicting no change", "least_change_taken_as_resolved": "27%"}, "mean bond length": {"bar": "missed, with an error in a change of 2.7% among films, against a bar of 2% and 22% for predicting no change", "least_change_taken_as_resolved": "4%"}, "mean coordination number": {"bar": "missed, with an error in a change of 13% (15% among films), against a bar of 10% and 69% for predicting no change", "least_change_taken_as_resolved": "17%"}}, "failed": {"refractive index": "an error in a change of 76%, against a bar of 3.5% and 18% for predicting no change"}}, "density_g_per_cm3": {"mean": 2.807, "standard_error": 0.0, "cells": 6}, "youngs_modulus_gpa": {"mean": 249.637, "standard_error": 5.25, "cells": 5}, "mean_coordination": {"mean": 3.474, "standard_error": 0.011, "cells": 6}, "mean_bond_length_angstrom": {"mean": 1.675, "standard_error": 0.004, "cells": 6}, "formation_energy_ev_per_atom": {"mean": -0.339, "standard_error": 0.013, "cells": 6}, "pressure_gpa": {"mean": 7.984, "standard_error": 1.036, "cells": 6}, "reuss_lower_bound_on_youngs_modulus_gpa": 235.059, "neighbours": {"C": {"C": {"number": 2.326, "median_distance_angstrom": 1.48}, "H": {"number": 0.493, "median_distance_angstrom": 1.09}, "N": {"number": 0.093, "median_distance_angstrom": 1.458}, "Si": {"number": 0.54, "median_distance_angstrom": 1.857}}, "H": {"C": {"number": 0.803, "median_distance_angstrom": 1.09}, "N": {"number": 0.174, "median_distance_angstrom": 1.019}, "Si": {"number": 0.023, "median_distance_angstrom": 1.473}}, "N": {"C": {"number": 0.106, "median_distance_angstrom": 1.458}, "H": {"number": 0.122, "median_distance_angstrom": 1.019}, "Si": {"number": 2.782, "median_distance_angstrom": 1.731}}, "Si": {"C": {"number": 0.725, "median_distance_angstrom": 1.857}, "N": {"number": 3.269, "median_distance_angstrom": 1.731}, "Si": {"number": 0.038, "median_distance_angstrom": 2.595}}}, "notes_on_the_results": {"remarks": ["Cell 2 gave no response to a field. Its gap in r²SCAN is under 0.25 eV, which is too narrow for a finite field.", "Cell 3 gave no response to a field. The electrons didn't reach self-consistency.", "Cell 3 gave no elastic constants. The learned potential, which proposes the ions' moves, kept sliding into other minima.", "Cell 4 gave no response to a field. Its gap in r²SCAN is under 0.25 eV, which is too narrow for a finite field.", "HSE06's highest filled and lowest empty levels at Γ, which may be a defect's, lie 1.79, 0.50, 0.87, 0.65 eV apart in the cells. It puts the six levels on each side of the gap 0.72 eV further apart, on average, than r²SCAN does."]}, "run_times": ["melt and quenches on learned NEPs in LAMMPS, and an anneal on PET-MAD-S 1.6, 6 runs (113 to 118 atoms): 5,267 to 6,281 s each on 4 vCPUs (AMD EPYC).", "r²SCAN+rVV10 relaxation in VASP, 6 runs (113 to 118 atoms): 431 to 912 s each on 16 vCPUs (AMD EPYC, Intel Xeon).", "r²SCAN response to a field in VASP (117 atoms): 1,025 s on 16 vCPUs (AMD EPYC).", "r²SCAN+rVV10 force constants in VASP (117 atoms): 779 s on 16 vCPUs (AMD EPYC).", "r²SCAN+rVV10 elastic constants in VASP, 5 runs (113 to 117 atoms): 603 to 1,511 s each on 16 vCPUs (AMD EPYC).", "HSE06 levels in VASP, 4 runs (113 to 118 atoms): 116 to 472 s each on 16 vCPUs (AMD EPYC).", "r²SCAN optical spectrum in VASP, 4 runs (113 to 118 atoms): 390 to 749 s each on 16 vCPUs (AMD EPYC, Intel Xeon).", "r²SCAN response to a field in VASP, with no result, 3 runs: 62 to 2,188 s each on 16 vCPUs (AMD EPYC, Intel Xeon).", "r²SCAN+rVV10 elastic constants in VASP, with no result: 483 s on 16 vCPUs (AMD EPYC)."]}